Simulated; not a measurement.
{"formula": "NbNi4Pd", "space_group": "F-43m", "property": "electric field gradients and quadrupole couplings", "method": {"name": "r²SCAN", "program": "our DFT code", "known_error": "In our tests on 74 crystals, none a known magnet or with a U, 83 quadrupole couplings lay typically 10% from the measured ones, but small ones can be far off, and in four salts with nearly degenerate d orbitals Fe's Mössbauer splittings were mostly 1.6 to 3 times too large."}, "notes": ["The gradients are for atoms at rest. Vzz is the tensor's principal value of largest size. A coupling is the size of eQVzz/h, for the isotope's tabulated quadrupole moment Q (Stone, IAEA, INDC(NDS)-0833, 2021).", "The gradient at Ni is less sure than the known error says. In our repeats of gradients over 0.3 × 10²¹ V/m² that passed our other checks, our DFT code's and VASP's sizes differed by over a quarter at 17 of 48 sites of Ni and 12 of 44 of Ir, against 4% of all others.", "The gradients are those of the magnetic state, whose order, uneven filling of the orbitals or slight distortion can give a site a gradient or an asymmetry that the structure's symmetry forbids. Where it makes a site's atoms differ, the largest is given. An NQR line leaves out the hyperfine field of that order, which would split it."], "caution": "The crystal's structure or ground state is in some doubt; see the notes after the results.", "structure": {"cell": {"a": 6.629}, "sites": [["Nb", "4a", 0, 0, 0], ["Ni", "16e", 0.6247, 0.6247, 0.6247], ["Pd", "4c", 0.25, 0.25, 0.25]], "relaxed_in": "r²SCAN", "starting_structure": "a calculated one from the Alexandria database"}, "values": {"sites": {"Nb": {"Vzz_1e21_V_per_m2": 0.0}, "Ni": {"Vzz_1e21_V_per_m2": -0.9, "asymmetry": 0.0, "Vzz_axis": "along ⟨111⟩", "isotope": "61Ni", "quadrupole_coupling_size_MHz": 3.52, "highest_NQR_line_MHz": 1.76}, "Pd": {"Vzz_1e21_V_per_m2": 0.0}}}, "ground_state": {"method": "r²SCAN", "program": "our DFT code", "energy_above_hull_meV_per_atom": 0, "magnetic_order": "ferromagnetic", "kind_of_order_is_decided_in_this_method": false}, "notes_on_the_results": {"notes": ["Among the atoms of Ni, Vzz lies along 4 different directions.", "By Löwdin's projections, Ni's d orbitals hold 8.82 electrons, and dxy + dx²−y² − (dxz + dyz)/2 − dz² is +0.07, with z along the axis of Vzz. These counts move charge from anions to cations, so they compare only between sites with like neighbours, and to about 0.03 electron. A positive imbalance makes Vzz more positive, but uneven p orbitals, which aren't counted, often outweigh it.", "The remaining notes are on the crystal's structure and ground state.", "The magnetic order is undecided, since the lowest states are too close to rank with confidence. DFT often gives a metal weak moments that the real one lacks, so this one's may not be real."]}, "run_times": {"this_property": ["Our DFT code, r²SCAN single point with electric field gradients (6 atoms, 5,488 k-points, spin-polarised): 37 s on 16 vCPUs (AMD EPYC).", "Our DFT code, r²SCAN single point with electric field gradients (6 atoms, 14×14×14 k-mesh, spin-polarised): 77 s on 4 vCPUs (AMD EPYC).", "Our DFT code, r²SCAN single point (6 atoms, 11×11×11 k-mesh, spin-polarised): 56 s on 4 vCPUs (AMD EPYC).", "Together these used 19 vCPU-minutes."]}}